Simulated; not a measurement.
{"material": "amorphous SiO₂/largely crystalline HfO₂ with an oxide layer of 75% Po and 25% La", "family": "dipole layers between amorphous silica and largely crystalline hafnia", "design": {"dopant": "La", "codopant": "Po", "share": 75}, "added_cations_1e14_per_cm2": {"La": 1.81, "Po": 5.44}, "method": "Learned potentials made this structure. NEP89 quenched the two films, and PET-MAD relaxed them, and then, with every mass set to 25 u, melted the middle of the stack at 5000 K, held it at 3200 K for 4.5 ps, cooled it to 1400 K in 9 ps and then to 100 K, and relaxed it. r²SCAN at 500 eV (PAW, Γ point, dipole correction) then relaxed it for up to 12 steps, towards 0.12 eV/Å. Atoms tagged 0 stayed where the potentials put them, and those tagged 2 moved as one body. The undoped stacks' and crystalline oxides' values were calculated beforehand in the DFT code, with the same PAW files. A threshold shift is the vacuum step of a blank, which is the same stack with a layer of HfO₂, less this stack's.", "check_against_measurements": "This method missed its check: for six elements, differences between mean shifts were 0.32 V off, where 0.25 was allowed and predicting no change gives 0.44. That supports a large change's direction, and not its size. The other quantities are unchecked. No measured shift was compared for Po.", "limits": "There is no silicon channel, gate metal or fixed charge, and the layer was put at the interface by hand. The potentials have no explicit long-range electrostatics. PET-MAD's energies favour large dipoles more than r²SCAN's do, so it probably exaggerates differences between layers. The slab's free faces can set its gap. The melt's height is fixed by an assumed volume for each oxide, which the added thickness mostly repeats.", "note": "This is one small glass. Its step scatters from glass to glass by 0.6 to 1.2 V, depending on the layer, so only the mean of many is a prediction. A state's shares are as the DFT code divides it among the atoms, and another division would give other shares.", "zero_of_the_shifts": "The blank only adds HfO₂ to HfO₂, which should shift nothing, yet its vacuum step lies 0.26 ± 0.05 V from that of the stack with no layer, for an unknown cause. So the zero of these shifts is unsure by about that much, and those from the blank were mostly more negative than the measured ones.", "threshold_shift_of_all_cells_V": {"mean": -0.697, "standard_error": 0.066, "cells": 127, "mean_from_the_stack_with_no_layer": -0.438}, "r2SCAN": {"vacuum_step_hafnia_less_silica_eV": -0.735, "slab_gap_eV": 2.932, "highest_filled_state_shares": {"O": 0.94, "Si": 0.0, "Hf": 0.06, "Po": 0.01, "La": 0.0}, "lowest_empty_state_shares": {"O": 0.49, "Si": 0.02, "Hf": 0.02, "Po": 0.45, "La": 0.01}, "threshold_shift_V": -1.123, "largest_force_left_eV_per_angstrom": 0.105, "dopants": {"La": {"effective_coordination_number": 5.36, "oxygen_bond_angstrom": 2.406, "share_of_its_oxygens_on_Si": 0.33, "share_of_its_oxygens_on_Hf": 0.25}, "Po": {"effective_coordination_number": 3.91, "oxygen_bond_angstrom": 2.11, "share_of_its_oxygens_on_Si": 0.26, "share_of_its_oxygens_on_Hf": 0.42}}, "Si_O_Si_bridges": 44, "oxygens_on_one_Si": 8, "O_O_bonds": 0}, "structure_from_the_learned_potentials": {"cell_angstrom": [10.5, 10.5, 30.0], "elements": "O O Si O Si O O O O O Si Si O O O O O O O Si O O Si O O O O O Si O O O O Si O Si O Si O O Si O O O Si O O O Si O Si Si Si Si Si O O O O O O O O O Si Si Si Si O Si O Si Hf O O O Hf Hf O O O O O O Hf Hf O O O O O O O O O O O O O O O Hf Hf O O Hf Hf O O Hf Hf O O O Hf O O Hf Hf Hf O Hf O O O O O Hf O O Hf Hf O Hf O O O O Hf Hf O O Hf Hf O O Po O La O O Po Po O O O O O La O Po O O Po O O Po", "tags": "00010011011110000011101100110101000001010110010010111111110011111000000011221221212122212111122122222211211112222122112211212112221121111212111211111111111111111111111", "positions_angstrom": [[3.497, 2.172, 6.554], [4.709, 10.22, 8.881], [0.591, 2.062, 8.916], [7.425, 2.559, 9.563], [2.102, 1.363, 6.564], [1.678, 7.81, 5.456], [0.782, 2.046, 10.51], [3.047, 3.276, 10.99], [9.574, 1.588, 8.572], [8.655, 0.609, 10.831], [6.945, 4.014, 10.013], [9.376, 5.288, 11.718], [5.678, 3.92, 11.003], [1.025, 2.388, 5.899], [9.637, 4.157, 6.647], [4.038, 8.484, 6.108], [7.383, 0.137, 8.523], [5.687, 0.768, 6.714], [4.593, 7.932, 11.234], [4.184, 4.384, 11.324], [10.244, 6.019, 10.542], [10.448, 8.305, 9.189], [4.504, 1.003, 9.847], [10.098, 4.222, 12.67], [1.365, 6.654, 7.837], [8.922, 6.267, 8.268], [8.205, 7.695, 10.436], [2.301, 7.792, 10.112], [2.509, 8.99, 6.214], [8.866, 9.172, 12.552], [2.26, 10.498, 5.689], [3.026, 0.784, 10.453], [4.19, 7.248, 8.485], [8.236, 1.189, 9.391], [9.948, 6.637, 5.921], [6.011, 10.142, 7.855], [7.526, 5.428, 6.227], [3.794, 7.175, 10.062], [5.747, 3.474, 6.629], [4.902, 9.78, 13.044], [4.978, 2.168, 7.168], [8.856, 6.51, 12.682], [8.1, 4.664, 10.926], [4.911, 2.234, 8.812], [9.001, 5.64, 6.776], [6.653, 7.782, 12.693], [5.216, 6.1, 6.589], [1.629, 1.094, 8.113], [2.205, 1.908, 11.27], [0.963, 3.523, 8.276], [5.076, 8.185, 12.773], [9.445, 7.075, 9.564], [5.556, 0.727, 12.752], [4.766, 2.63, 15.219], [8.131, 7.819, 12.068], [3.789, 5.61, 10.381], [4.035, 4.692, 12.906], [9.656, 0.99, 13.405], [6.573, 4.87, 8.682], [2.074, 9.091, 7.767], [7.159, 0.664, 13.002], [5.436, 1.098, 11.172], [8.688, 5.16, 15.319], [4.928, 1.751, 13.823], [8.64, 0.279, 12.401], [6.244, 4.941, 7.075], [4.938, 7.596, 7.117], [1.471, 7.997, 8.762], [6.199, 8.6, 7.389], [1.042, 6.544, 6.238], [1.518, 5.007, 5.954], [0.704, 3.779, 6.674], [9.771, 9.272, 20.307], [1.226, 2.657, 20.661], [6.408, 6.54, 22.729], [9.908, 4.017, 22.539], [6.487, 3.706, 20.306], [8.157, 5.425, 23.021], [8.153, 9.304, 24.475], [8.111, 10.462, 20.892], [6.407, 4.016, 22.537], [6.558, 2.389, 18.614], [2.907, 6.54, 22.73], [9.972, 0.316, 18.998], [4.656, 5.426, 23.021], [1.156, 0.177, 23.007], [8.16, 6.865, 24.541], [2.784, 2.654, 18.581], [9.906, 1.297, 22.721], [9.855, 7.91, 18.471], [8.217, 5.136, 20.924], [2.949, 0.074, 18.919], [3.143, 3.214, 15.186], [4.654, 9.305, 24.478], [4.657, 6.864, 24.544], [1.222, 5.245, 20.877], [6.404, 9.268, 22.525], [4.655, 4.051, 24.49], [9.907, 6.542, 22.719], [4.655, 1.609, 24.535], [9.907, 9.271, 22.523], [6.408, 8.015, 24.111], [4.523, 6.378, 19.057], [7.636, 8.321, 15.483], [2.907, 9.266, 22.524], [8.219, 6.371, 19.244], [10.055, 3.902, 20.432], [1.21, 10.45, 20.866], [4.583, 5.145, 20.859], [1.156, 5.425, 23.02], [9.907, 8.013, 24.106], [1.158, 4.051, 24.492], [1.156, 1.609, 24.537], [10.415, 2.849, 18.462], [2.907, 8.014, 24.112], [2.906, 1.292, 22.719], [7.992, 8.05, 20.251], [4.715, 1.363, 18.525], [9.907, 2.758, 24.119], [6.406, 2.758, 24.117], [7.843, 10.439, 17.636], [1.283, 1.192, 19.228], [8.155, 4.051, 24.493], [9.969, 5.37, 19.012], [2.905, 4.016, 22.536], [4.602, 10.408, 20.987], [1.194, 6.696, 17.035], [4.655, 0.176, 23.005], [1.152, 6.864, 24.541], [6.406, 1.292, 22.723], [8.502, 1.716, 18.322], [2.97, 3.842, 20.417], [8.156, 1.609, 24.539], [3.003, 9.155, 20.367], [2.814, 5.206, 18.892], [4.958, 7.912, 20.304], [0.982, 8.046, 20.499], [1.155, 9.304, 24.477], [1.191, 6.614, 19.136], [8.156, 0.179, 23.006], [9.793, 9.739, 15.818], [2.924, 7.739, 18.887], [6.338, 9.416, 20.385], [2.906, 2.758, 24.115], [1.364, 1.375, 16.893], [6.43, 5.313, 19.076], [7.868, 10.382, 15.664], [7.886, 6.6, 17.291], [6.307, 6.082, 15.414], [4.676, 2.655, 20.249], [8.668, 2.115, 16.305], [9.509, 7.528, 16.368], [2.78, 7.309, 15.758], [5.859, 3.788, 15.246], [0.443, 3.152, 14.984], [8.405, 2.747, 20.17], [2.054, 1.705, 12.842], [1.894, 5.832, 14.642], [1.103, 0.444, 14.69], [4.512, 7.358, 14.027], [8.914, 3.379, 14.513], [4.853, 6.498, 17.094], [1.766, 8.791, 14.9], [2.08, 4.127, 13.564], [4.713, 1.661, 16.519], [5.669, 10.192, 18.706], [1.47, 3.376, 17.01]]}, "structure_after_r2SCAN": {"cell_angstrom": [10.5, 10.5, 30.0], "elements": "O O Si O Si O O O O O Si Si O O O O O O O Si O O Si O O O O O Si O O O O Si O Si O Si O O Si O O O Si O O O Si O Si Si Si Si Si O O O O O O O O O Si Si Si Si O Si O Si Hf O O O Hf Hf O O O O O O Hf Hf O O O O O O O O O O O O O O O Hf Hf O O Hf Hf O O Hf Hf O O O Hf O O Hf Hf Hf O Hf O O O O O Hf O O Hf Hf O Hf O O O O Hf Hf O O Hf Hf O O Po O La O O Po Po O O O O O La O Po O O Po O O Po", "tags": "00010011011110000011101100110101000001010110010010111111110011111000000011221221212122212111122122222211211112222122112211212112221121111212111211111111111111111111111", "positions_angstrom": [[3.497, 2.172, 6.554], [4.709, 10.22, 8.881], [0.591, 2.062, 8.916], [7.421, 2.556, 9.552], [2.102, 1.363, 6.564], [1.678, 7.81, 5.456], [0.795, 2.038, 10.506], [3.066, 3.248, 10.966], [9.574, 1.588, 8.572], [8.653, 0.623, 10.836], [6.954, 4.012, 10.007], [9.388, 5.291, 11.702], [5.689, 3.938, 11.001], [1.025, 2.388, 5.899], [9.637, 4.157, 6.647], [4.038, 8.484, 6.108], [7.383, 0.137, 8.523], [5.687, 0.768, 6.714], [4.596, 7.869, 11.224], [4.18, 4.386, 11.282], [10.248, 6.047, 10.541], [10.448, 8.305, 9.189], [4.513, 1.002, 9.841], [10.16, 4.256, 12.635], [1.365, 6.654, 7.837], [8.922, 6.267, 8.268], [8.194, 7.695, 10.409], [2.298, 7.787, 10.113], [2.509, 8.99, 6.214], [8.964, 9.156, 12.5], [2.26, 10.498, 5.689], [3.046, 0.758, 10.463], [4.19, 7.248, 8.485], [8.236, 1.189, 9.391], [9.948, 6.637, 5.921], [6.011, 10.142, 7.855], [7.526, 5.428, 6.227], [3.78, 7.148, 10.047], [5.747, 3.474, 6.629], [4.828, 9.797, 12.99], [4.978, 2.168, 7.168], [8.801, 6.494, 12.664], [8.125, 4.641, 10.914], [4.911, 2.234, 8.812], [9.001, 5.64, 6.776], [6.676, 7.915, 12.64], [5.216, 6.1, 6.589], [1.629, 1.094, 8.113], [2.22, 1.89, 11.259], [0.963, 3.523, 8.276], [5.083, 8.207, 12.737], [9.444, 7.082, 9.552], [5.56, 0.713, 12.716], [4.844, 2.706, 15.12], [8.152, 7.839, 12.038], [3.759, 5.573, 10.3], [3.991, 4.751, 12.835], [9.641, 0.987, 13.421], [6.573, 4.87, 8.682], [2.074, 9.091, 7.767], [7.154, 0.554, 12.998], [5.477, 1.097, 11.14], [8.831, 5.153, 15.331], [4.951, 1.794, 13.737], [8.658, 0.256, 12.398], [6.244, 4.941, 7.075], [4.938, 7.596, 7.117], [1.471, 7.997, 8.762], [6.199, 8.6, 7.389], [1.042, 6.544, 6.238], [1.518, 5.007, 5.954], [0.704, 3.779, 6.674], [9.937, 9.302, 20.195], [1.378, 2.692, 20.551], [6.564, 6.575, 22.598], [10.064, 4.052, 22.408], [6.629, 3.733, 20.202], [8.314, 5.46, 22.89], [8.31, 9.339, 24.343], [8.262, 10.516, 20.724], [6.564, 4.051, 22.406], [6.706, 2.382, 18.532], [3.064, 6.574, 22.599], [10.153, 0.338, 18.889], [4.813, 5.461, 22.89], [1.312, 0.212, 22.875], [8.317, 6.9, 24.41], [2.924, 2.699, 18.465], [10.063, 1.332, 22.59], [10.067, 7.958, 18.367], [8.357, 5.158, 20.799], [3.099, 0.114, 18.808], [3.243, 3.339, 15.125], [4.811, 9.34, 24.347], [4.814, 6.899, 24.413], [1.371, 5.278, 20.739], [6.561, 9.303, 22.394], [4.812, 4.086, 24.359], [10.064, 6.578, 22.588], [4.812, 1.644, 24.404], [10.064, 9.306, 22.392], [6.564, 8.05, 23.98], [4.67, 6.406, 18.935], [7.739, 8.332, 15.34], [3.064, 9.301, 22.393], [8.35, 6.397, 19.152], [10.199, 3.93, 20.318], [1.379, 10.474, 20.739], [4.735, 5.184, 20.721], [1.312, 5.46, 22.888], [10.064, 8.048, 23.975], [1.314, 4.086, 24.36], [1.313, 1.644, 24.406], [10.549, 2.884, 18.366], [3.064, 8.049, 23.98], [3.063, 1.327, 22.588], [8.153, 8.087, 20.128], [4.852, 1.39, 18.428], [10.064, 2.794, 23.988], [6.563, 2.793, 23.986], [8.024, 10.378, 17.609], [1.441, 1.223, 19.125], [8.312, 4.086, 24.362], [10.098, 5.404, 18.892], [3.062, 4.051, 22.404], [4.763, 10.452, 20.841], [1.264, 6.601, 16.918], [4.812, 0.211, 22.874], [1.309, 6.899, 24.41], [6.563, 1.327, 22.592], [8.64, 1.698, 18.276], [3.122, 3.876, 20.302], [8.313, 1.644, 24.408], [3.165, 9.187, 20.24], [2.961, 5.23, 18.753], [5.121, 7.951, 20.145], [1.141, 8.069, 20.407], [1.312, 9.339, 24.346], [1.335, 6.639, 19.053], [8.313, 0.214, 22.874], [9.906, 9.723, 15.762], [3.055, 7.768, 18.746], [6.494, 9.46, 20.242], [3.063, 2.793, 23.984], [1.505, 1.409, 16.796], [6.578, 5.333, 18.95], [7.969, 10.319, 15.648], [8.038, 6.699, 17.208], [6.484, 6.14, 15.353], [4.818, 2.695, 20.139], [8.758, 2.156, 16.27], [9.701, 7.518, 16.316], [2.88, 7.218, 15.665], [5.976, 3.834, 15.079], [0.524, 3.171, 14.949], [8.552, 2.775, 20.08], [2.061, 1.704, 12.828], [1.85, 5.935, 14.401], [1.174, 0.437, 14.674], [4.582, 7.367, 14.005], [8.983, 3.366, 14.541], [4.973, 6.526, 16.968], [1.957, 8.837, 15.014], [2.071, 4.151, 13.504], [4.841, 1.746, 16.422], [5.778, 10.199, 18.546], [1.59, 3.395, 16.955]]}, "run_times": ["melt and quench of 2 cells with the learned potential PET-MAD, 64 runs (167 atoms): 2,121 to 5,614 s each on 4 vCPUs (AMD EPYC, Intel Xeon).", "r²SCAN relaxation, 128 runs (167 atoms): 525 to 2,650 s each on 16 vCPUs (AMD EPYC, Intel Xeon).", "HSE06 single point, 4 runs (167 atoms): 605 to 1,013 s each on 16 vCPUs (AMD EPYC)."]}